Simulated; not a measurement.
{"formula": "UFe2B6", "space_group": "Immm", "property": "vacancy", "of": {"defect": "B vacancy", "site": ["B", "4h", 0, 0.1442, 0.5], "charge": 0}, "method": {"name": "r²SCAN supercell, relaxed in a fixed cell", "program": "dft", "known_error": "In 25 pure metals the vacancy's energy was 0.3 eV from the measured one on average and up to 1.1 eV off; no alloy or metallic compound was checked, and of magnetic compounds only two oxides, whose O vacancies were 0.3 and 0.9 eV too high."}, "notes": ["It is in an antiferromagnetic supercell of 108 atoms that repeats every 10.4 Å.", "In the compound the chemical potential of B is at most its element's, and wherever it is lower, the vacancy costs less by as much.", "An element's sites are numbered in the order in which the structure lists them.", "The values leave out spin–orbit coupling.", "The remaining notes are on the crystal's structure and ground state.", "A partly filled 5f shell has several states in r²SCAN, and a calculation can end in one that is up to 0.1 eV per atom above the lowest, with another gap and another ranking of the magnetic orders. In our tests, r²SCAN's volumes for metals with moments on uranium ran from 4% too small to 7% too large.", "DFT can miss strong correlation in the 5f bands of uranium, so the real states at the Fermi level may be quite different.", "r²SCAN can give a metal moments that are too large, or that the real one lacks, and can choose the wrong order."], "caution": "Some of these results are doubtful; see the notes after them.", "values": {"formation_energy_with_its_atom_put_in_its_element_eV": 1.55, "the_same_with_no_atom_moved_eV": 1.77, "element_as": "α-rhombohedral B (space group R-3m)", "change_of_net_moment_muB": 0.0}, "structure": {"cell": {"a": 3.07, "b": 6.266, "c": 8.272}, "sites": [["U", "2a", 0, 0, 0], ["Fe", "4j", 0.5, 0, 0.3453], ["B", "4h", 0, 0.1442, 0.5], ["B", "8l", 0, 0.2413, 0.3057]], "relaxed_in": "r²SCAN", "starting_structure": "a calculated one from the Materials Project"}, "ground_state": {"method": "r²SCAN", "program": "dft", "energy_above_hull_meV_per_atom": 0, "magnetic_order": "antiferromagnetic", "kind_of_order_is_decided_in_this_method": false}, "notes_on_the_results": {"notes": ["Of the sites that DFT relaxed, the cheapest is B1.", "Relaxing moves the nearest atoms: 3 B by between 0.09 Å inwards and 0.04 Å outwards.", "A learned potential (PET-OMat) gave DFT its first guesses, and found no other low minimum by pushing the atoms around this vacancy. Also relaxed: B2, 0.21 eV higher (its largest move is B's 0.06 Å). That comparison is only on the relaxation's coarser k-points.", "The supercell may have ended in another state of the 5f electrons than the perfect crystal, which would shift this energy.", "The remaining notes are on the crystal's structure and ground state.", "The ground state's moments on uranium are the spins alone, without the orbital moments that spin–orbit coupling brings. The real moments on uranium, and their order, may be quite different, and in many such metals they vanish.", "The magnetic order is undecided, since the lowest states are too close to rank with confidence."]}, "run_times": {"this_property": ["The learned potential PET-OMat, relaxations of a supercell with a vacancy (107 atoms, 2 defect positions): 1.8 min on 16 vCPUs (AMD EPYC).", "r²SCAN relaxation in a fixed cell, 3 runs (3×3×3 k-mesh, spin-polarised): from 3.0 min (108 atoms, 4 steps) to 6.1 min (107 atoms, 7 steps) on 16 vCPUs (AMD EPYC), summing to 14 min.", "r²SCAN single point, 4 runs (spin-polarised): from 32 s (18 atoms, 1,152 k-points) to 7.8 min (107 atoms, 192 k-points) on 16 vCPUs (AMD EPYC), summing to 14 min.", "r²SCAN single point (18 atoms, 162 k-points, spin-polarised): 20 s on 4 vCPUs (AMD EPYC).", "Together these used 7.8 vCPU-hours.", "Its runs, timed or not, include those on the perfect crystal, but not any shared ones behind its element's energy."]}}